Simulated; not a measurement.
{"formula": "CuSb6O8(SO4)2", "space_group": "P-1", "property": "phonon spectrum", "method": {"name": "harmonic phonons by finite displacements in r²SCAN+rVV10", "program": "The DFT code for the forces and phonopy 4.13 for the interpolation, with our own scripts for the force constants and sums", "known_error": "In our tests of r²SCAN on magnetic insulators, mostly with a U, the highest optical frequency at Γ, without any longitudinal shift, was typically 1% from the measured one and at worst 35% (17 crystals), and the entropy, which lacks the spins' part, up to 22% too low (4)."}, "notes": ["The force constants are from frozen waves at 8 distinct wavevectors, on a superlattice that is at least 11 Å across.", "The LO–TO splitting is from Born charges and ε∞ found by perturbation theory with PBEsol+U, on the crystal as relaxed in PBEsol+U, with a U of 7 eV on Cu, so the longitudinal modes and the highest frequency are less sure than the rest.", "The optical frequencies at Γ are without the shift of the longitudinal modes.", "The sums over the modes are given whether or not the crystal survives to each temperature, and leave out anharmonicity, thermal expansion and the spins' part.", "An instability between the calculated wavevectors could be missed, as could a weak one to a uniform strain.", "The Debye temperature is that of a Debye spectrum with the same mean frequency, and can lie far from the usual one, which rests on the sound waves.", "Wavevectors q are in the reciprocal axes of the conventional cell.", "The values leave out spin–orbit coupling.", "The remaining notes are on the crystal's structure and ground state.", "r²SCAN binds monovalent Cu in oxides too weakly against divalent Cu and the metal, by about 0.1 eV for each Cu atom in our test against measurement. So it makes Cu₂O unstable against CuO and Cu, though the real one is stable.", "Without a U, the gap in r²SCAN+rVV10 of a compound with moments on an open d shell can be several times too narrow.", "r²SCAN+rVV10 can choose the wrong magnetic order, or give one to a crystal that really has none."], "caution": "Some of these results are doubtful; see the notes after them.", "structure": {"cell": {"a": 5.514, "b": 7.654, "c": 9.263, "alpha": 96.37, "beta": 93.7, "gamma": 109.89}, "sites": [["Cu", "1a", 0, 0, 0], ["Sb", "2i", 0.2963, 0.9822, 0.7195], ["Sb", "2i", 0.3423, 0.356, 0.303], ["Sb", "2i", 0.3431, 0.6636, 0.9829], ["O", "2i", 0.0361, 0.16, 0.1835], ["O", "2i", 0.058, 0.5187, 0.2715], ["O", "2i", 0.1058, 0.2603, 0.5982], ["O", "2i", 0.2482, 0.8499, 0.2533], ["O", "2i", 0.323, 0.7342, 0.4791], ["O", "2i", 0.3314, 0.129, 0.9227], ["O", "2i", 0.4422, 0.7985, 0.7961], ["O", "2i", 0.4638, 0.48, 0.1278], ["S", "2i", 0.1283, 0.712, 0.3559]], "relaxed_in": "r²SCAN+rVV10", "starting_structure": "a measured one from the Crystallography Open Database"}, "values": {"has_imaginary_modes": false, "highest_frequency_cm-1": 1208, "optical_frequencies_at_gamma_cm-1": [50, 55, 57, 69, 83, 93, 93, 95, 103, 106, 108, 116, 118, 124, 126, 133, 138, 139, 149, 156, 161, 171, 172, 181, 185, 191, 206, 213, 223, 234, 239, 242, 250, 272, 291, 296, 313, 321, 407, 409, 435, 440, 441, 454, 460, 463, 498, 501, 515, 525, 549, 562, 579, 585, 590, 595, 607, 616, 617, 631, 666, 698, 700, 716, 945, 946, 985, 985, 1092, 1100, 1173, 1176], "highest_longitudinal_frequency_at_gamma_cm-1": 1201, "frequencies_at_zone_boundary_cm-1": {"q = (0, 0, 1/2)": [20, 28, 48, 52, 60, 60, 62, 88, 89, 90, 94, 99, 102, 112, 114, 121, 127, 131, 132, 141, 143, 153, 162, 168, 169, 174, 179, 184, 191, 208, 208, 222, 234, 240, 243, 251, 272, 293, 298, 316, 320, 413, 416, 434, 438, 440, 461, 461, 467, 499, 500, 518, 525, 551, 564, 584, 588, 591, 595, 615, 617, 631, 659, 671, 702, 703, 714, 946, 949, 981, 989, 1090, 1139, 1172, 1178], "q = (1/2, 1/2, 0)": [30, 44, 47, 57, 62, 71, 81, 82, 84, 91, 94, 103, 107, 113, 115, 120, 123, 124, 133, 137, 142, 149, 152, 155, 158, 175, 179, 184, 196, 206, 218, 219, 235, 240, 250, 257, 293, 293, 298, 313, 331, 415, 415, 430, 430, 444, 447, 468, 484, 498, 513, 526, 530, 568, 571, 577, 585, 591, 595, 598, 617, 621, 648, 670, 698, 702, 709, 944, 946, 984, 985, 1088, 1092, 1190, 1200], "q = (1/2, 0, 0)": [35, 38, 56, 60, 62, 69, 79, 81, 92, 93, 103, 104, 110, 111, 118, 121, 124, 124, 129, 142, 145, 146, 146, 162, 168, 172, 176, 184, 186, 200, 209, 226, 235, 237, 254, 270, 279, 295, 308, 311, 324, 415, 416, 428, 438, 441, 453, 466, 492, 492, 504, 516, 516, 556, 575, 586, 586, 590, 595, 616, 619, 624, 645, 667, 687, 710, 711, 941, 950, 982, 987, 1084, 1097, 1181, 1208], "q = (0, 1/2, 0)": [37, 41, 45, 58, 61, 66, 81, 82, 90, 92, 98, 102, 104, 113, 116, 120, 127, 130, 138, 142, 146, 152, 159, 162, 168, 171, 177, 184, 193, 200, 214, 223, 229, 230, 255, 273, 274, 283, 301, 314, 324, 411, 416, 419, 424, 448, 462, 467, 490, 494, 498, 524, 528, 548, 576, 585, 593, 594, 601, 609, 616, 620, 644, 655, 685, 723, 725, 942, 948, 1000, 1014, 1091, 1106, 1174, 1175], "q = (0, 1/2, 1/2)": [40, 42, 46, 54, 60, 64, 86, 86, 90, 94, 94, 99, 107, 115, 118, 121, 126, 128, 139, 142, 144, 148, 162, 167, 168, 170, 175, 177, 197, 203, 211, 222, 228, 229, 257, 272, 274, 290, 296, 311, 322, 409, 412, 422, 424, 448, 462, 467, 490, 492, 497, 521, 538, 540, 579, 586, 588, 595, 601, 611, 618, 626, 644, 660, 677, 721, 723, 941, 948, 996, 1013, 1094, 1110, 1174, 1175], "q = (1/2, 1/2, 1/2)": [40, 49, 52, 60, 68, 70, 75, 77, 87, 93, 98, 101, 108, 113, 115, 116, 122, 124, 125, 129, 142, 144, 159, 159, 166, 174, 177, 179, 200, 206, 221, 222, 233, 239, 249, 255, 290, 292, 297, 313, 332, 412, 418, 428, 430, 444, 451, 466, 486, 499, 514, 522, 531, 563, 570, 573, 585, 590, 595, 604, 618, 620, 647, 677, 692, 704, 710, 944, 946, 982, 987, 1086, 1097, 1189, 1198], "q = (1/2, 0, 1/2)": [46, 48, 55, 57, 66, 68, 79, 82, 92, 93, 96, 101, 109, 112, 112, 120, 123, 126, 132, 143, 144, 145, 145, 150, 171, 172, 179, 184, 190, 193, 207, 233, 235, 239, 254, 267, 279, 295, 309, 311, 324, 414, 415, 428, 439, 444, 458, 461, 489, 493, 501, 515, 516, 562, 577, 578, 586, 590, 595, 618, 619, 631, 641, 669, 688, 705, 711, 941, 950, 983, 987, 1087, 1096, 1181, 1205]}, "dispersion_cm-1": {"(ζ, 0, 0)": {"ζ = 0": [0, 0, 0, 55, 55, 57, 69, 85, 93, 94, 95, 103, 106, 109, 116, 118, 124, 126, 133, 139, 140, 149, 156, 161, 171, 181, 184, 191, 198, 206, 218, 226, 234, 239, 242, 250, 272, 294, 298, 315, 321, 407, 412, 435, 440, 441, 456, 460, 472, 501, 507, 521, 525, 562, 568, 585, 587, 594, 595, 613, 616, 631, 636, 668, 698, 700, 716, 946, 949, 985, 992, 1092, 1100, 1173, 1196], "ζ = 1/4*": [24, 32, 39, 50, 60, 68, 76, 78, 89, 90, 101, 102, 108, 111, 117, 121, 124, 125, 134, 140, 144, 146, 151, 159, 170, 178, 179, 188, 196, 203, 219, 220, 233, 240, 247, 260, 276, 296, 300, 313, 323, 411, 413, 431, 436, 446, 452, 462, 483, 497, 505, 518, 521, 557, 575, 583, 590, 595, 596, 606, 618, 625, 644, 673, 685, 709, 714, 943, 950, 984, 990, 1086, 1100, 1177, 1203], "ζ = 1/2": [35, 38, 56, 60, 62, 69, 79, 81, 92, 93, 103, 104, 110, 111, 118, 121, 124, 124, 129, 142, 145, 146, 146, 162, 168, 172, 176, 184, 186, 200, 209, 226, 235, 237, 254, 270, 279, 295, 308, 311, 324, 415, 416, 428, 438, 441, 453, 466, 492, 492, 504, 516, 516, 556, 575, 586, 586, 590, 595, 616, 619, 624, 645, 667, 687, 710, 711, 941, 950, 982, 987, 1084, 1097, 1181, 1208]}, "(0, ζ, 0)": {"ζ = 0": [0, 0, 0, 50, 55, 57, 69, 84, 93, 93, 95, 103, 106, 114, 118, 119, 126, 129, 133, 139, 148, 149, 156, 167, 171, 173, 181, 191, 195, 206, 216, 224, 234, 239, 242, 252, 272, 292, 300, 320, 321, 407, 411, 435, 440, 441, 457, 460, 485, 501, 502, 525, 539, 551, 562, 581, 585, 595, 597, 616, 617, 623, 631, 684, 700, 702, 716, 946, 946, 985, 1021, 1092, 1106, 1173, 1176], "ζ = 1/4*": [23, 29, 43, 46, 59, 62, 76, 83, 88, 94, 98, 100, 106, 109, 118, 122, 126, 133, 138, 140, 144, 151, 158, 164, 170, 174, 177, 190, 192, 199, 220, 221, 229, 237, 249, 260, 273, 289, 300, 316, 323, 408, 413, 427, 431, 447, 460, 463, 486, 499, 502, 519, 537, 547, 573, 584, 585, 596, 600, 611, 616, 618, 639, 672, 686, 719, 721, 943, 948, 992, 1018, 1091, 1106, 1173, 1176], "ζ = 1/2": [37, 41, 45, 58, 61, 66, 81, 82, 90, 92, 98, 102, 104, 113, 116, 120, 127, 130, 138, 142, 146, 152, 159, 162, 168, 171, 177, 184, 193, 200, 214, 223, 229, 230, 255, 273, 274, 283, 301, 314, 324, 411, 416, 419, 424, 448, 462, 467, 490, 494, 498, 524, 528, 548, 576, 585, 593, 594, 601, 609, 616, 620, 644, 655, 685, 723, 725, 942, 948, 1000, 1014, 1091, 1106, 1174, 1175]}, "(0, 0, ζ)": {"ζ = 0": [0, 0, 0, 55, 57, 57, 69, 86, 93, 95, 95, 106, 108, 111, 116, 118, 126, 131, 136, 139, 149, 155, 156, 161, 171, 174, 181, 185, 191, 206, 214, 223, 234, 239, 242, 250, 272, 293, 298, 315, 321, 407, 418, 435, 441, 441, 460, 460, 466, 498, 501, 518, 525, 552, 562, 585, 586, 592, 595, 616, 616, 631, 659, 671, 698, 700, 716, 946, 950, 985, 985, 1092, 1136, 1173, 1177], "ζ = 1/4*": [13, 18, 32, 55, 57, 58, 66, 87, 90, 93, 96, 100, 108, 112, 115, 120, 126, 132, 136, 139, 143, 152, 161, 166, 170, 173, 181, 183, 191, 206, 212, 223, 234, 240, 243, 251, 272, 293, 298, 315, 321, 409, 418, 435, 438, 441, 460, 461, 467, 498, 501, 518, 525, 552, 563, 585, 587, 591, 596, 615, 617, 631, 659, 671, 700, 701, 715, 946, 950, 982, 988, 1091, 1137, 1173, 1178], "ζ = 1/2": [20, 28, 48, 52, 60, 60, 62, 88, 89, 90, 94, 99, 102, 112, 114, 121, 127, 131, 132, 141, 143, 153, 162, 168, 169, 174, 179, 184, 191, 208, 208, 222, 234, 240, 243, 251, 272, 293, 298, 316, 320, 413, 416, 434, 438, 440, 461, 461, 467, 499, 500, 518, 525, 551, 564, 584, 588, 591, 595, 615, 617, 631, 659, 671, 702, 703, 714, 946, 949, 981, 989, 1090, 1139, 1172, 1178]}}, "density_of_states": {"bin_width_cm-1": 100, "percent_of_modes": [15, 24, 12, 3, 12, 12, 8, 3, 0, 5, 2, 3, 0]}, "mean_frequency_cm-1": 390, "mean_frequency_by_element_cm-1": {"Cu": 202, "Sb": 159, "O": 455, "S": 656}, "debye_temperature_of_the_mean_frequency_K": 748, "widest_gap_cm-1": 214, "branch_groups": [{"branches": 41, "range_cm-1": [0, 333], "kinetic_energy_percent": {"O": 46, "Sb": 42}}, {"branches": 26, "range_cm-1": [406, 725], "kinetic_energy_percent": {"O": 91}}, {"branches": 2, "range_cm-1": [939, 954], "kinetic_energy_percent": {"O": 90}}, {"branches": 2, "range_cm-1": [980, 1025], "kinetic_energy_percent": {"O": 60, "S": 40}}, {"branches": 2, "range_cm-1": [1082, 1140], "kinetic_energy_percent": {"O": 62, "S": 38}}, {"branches": 2, "range_cm-1": [1172, 1208], "kinetic_energy_percent": {"O": 55, "S": 45}}], "zero_point_energy_meV_per_atom": 72.5, "vibrational_free_energy_meV_per_atom": {"50 K": 72, "100 K": 69, "200 K": 57, "298 K": 38, "600 K": -57, "1000 K": -236}, "vibrational_entropy_J_per_K_mol_atoms": {"50 K": 2.7, "100 K": 7.5, "200 K": 15.8, "298 K": 22.4, "600 K": 36.9, "1000 K": 48.8}, "isochoric_heat_capacity_J_per_K_mol_atoms": {"50 K": 4.6, "100 K": 9.3, "200 K": 14.9, "298 K": 18.3, "600 K": 22.5, "1000 K": 24.0}, "isochoric_specific_heat_at_298_K_J_per_g_K": 0.41, "mean_on_site_force_constant_N_per_m": {"Cu": 203, "Sb": 269, "O": 273, "S": 1155}, "rms_displacement_along_one_axis_at_298_K_Å": null, "rms_displacement_along_one_axis_at_0_K_Å": null, "rms_displacement_by_axis_at_298_K_Å": null}, "ground_state": {"method": "r²SCAN+rVV10", "program": "dft", "energy_above_hull_meV_per_atom": 10, "magnetic_order": "antiferromagnetic"}, "notes_on_the_results": {"notes": ["No mode is imaginary at the wavevectors that were calculated. Between them the interpolation dips to 5i cm⁻¹ in a few modes, which is probably its own error.", "The zone's boundary is listed only where a wave doubles the cell. The softest mode there has 61% of its kinetic energy on Sb and 26% on O. O moves furthest.", "The displacements are unsettled and may be far off, and the sums at 50 to 200 K are less sure than the rest, since they rest on the longest waves, which the interpolation makes too soft.", "The forces are those of its calculated antiferromagnetic order at 0 K.", "The dispersion's lines are in the reciprocal axes of the conventional cell, and run from Γ up to the wave that doubles the primitive cell. A point with * is interpolated, which is least sure for the lowest branches, and can make a real mode imaginary. At ζ = 0 the longitudinal modes have their shift for that direction. Here the interpolation may well make the lowest modes too soft."]}, "run_times": {"this_property": ["r²SCAN+rVV10 single point, 352 runs (spin-polarised): from 54 s (50 atoms, 48 k-points) to 6.1 min (100 atoms, 24 k-points) on 16 vCPUs (AMD EPYC), summing to 13 h.", "PBEsol+U single point, 2 runs (50 atoms, 16 k-points, spin-polarised): 16 s each on 16 vCPUs (AMD EPYC).", "PBEsol+U search for the lowest filling of the orbitals (50 atoms, 6 k-points, spin-polarised, light settings): 36 s on 4 vCPUs (AMD EPYC).", "PBEsol+U relaxation, 2 runs (50 atoms, spin-polarised): 57 s (60 k-points, 2 steps) and 73 s (16 k-points, 12 steps) on 16 vCPUs (AMD EPYC).", "PBEsol+U single point with band energies, 2 runs (50 atoms, 60 k-points, spin-polarised): 59 s (bands at 30 k-points) and 2.2 min (bands at 81 k-points) on 16 vCPUs (AMD EPYC).", "PBEsol+U DFPT permittivity and Born charges with their ground state (50 atoms, 36 k-points, 144-point k-mesh for the field's response in a reduced basis, spin-polarised): 15 min on 32 vCPUs (AMD EPYC).", "phonopy, phonon spectrum and thermal properties from given force constants (25 atoms): 13 s on 4 vCPUs (AMD EPYC).", "phonopy, phonon density of states from given force constants (25 atoms): 5 s on 4 vCPUs (AMD EPYC).", "phonopy, phonon dispersion from given force constants (25 atoms): 2 s on 4 vCPUs (AMD EPYC).", "Together these used 222 vCPU-hours."]}}